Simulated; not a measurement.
{"reaction": "AuMe3(C2H4) → AuMe3 + C2H4", "what": "Loss of C2H4 from (ethylene)trimethylgold as a neutral molecule, in the gas", "ligands": {"Me": "methyl", "C2H4": "ethylene"}, "about": "Each species is calculated as one uncharged molecule in vacuum, in its lowest form found, whatever its form in a real solid, liquid or vapour. Molecules are chosen to fill series, and some have never been made.", "series": ["Loss of C2H4 from MMe3(C2H4) as a neutral molecule, in the gas", "Loss of L from AuMe3L as a neutral molecule, in the gas"], "method": {"program": "The DFT code, in Gaussian basis sets, with all electrons and scalar relativity (X2C).", "structures": "Shapes, conformers and spins were searched with the learned potential OrbMol-v2. The lowest few of each spin were then relaxed in PBE0-D3(BJ), which also gave the harmonic vibrations. That used x2c-TZVPPall on C and H, and the energies' basis on other atoms.", "energies": "Single points on those structures, each with a search for lower electronic states, in x2c-TZVPPall (quadruple zeta from K on) with added diffuse functions, and with no counterpoise correction. Open shells are unrestricted, and so is a singlet where that lowers it. Each species has the spin that is lowest in ωB97M-V, which is the main method. ωB97M(2) is a double hybrid. Its second-order term can fail badly for a partly filled d shell, above all in the first row.", "CCSD(T)": "On restricted Hartree–Fock orbitals, in x2c-TZVPPall, plus MP2's change on going to x2c-QZVPPall with added diffuse functions. Hf to Hg instead have cc-pwCVTZ-PP and cc-pwCVQZ-PP, with core potentials. The valence is correlated, with any shells just under it, and the rest is frozen. It isn't extrapolated to a complete basis.", "thermal_terms": "An ideal gas at 1 bar, of rigid rotors with PBE0-D3(BJ)'s unscaled harmonic vibrations. The entropy of modes under about 100 cm⁻¹ is damped by Grimme's formula. Only one conformer counts, so entropies and free energies of floppy molecules are rough. All the methods share these terms, and the spin–orbit shift.", "charges_and_bond_orders": "Intrinsic charges and spin populations come from the DFT code's own form of intrinsic atomic orbitals, and bond orders are Wiberg–Mayer indices in similar orbitals.", "spin_orbit_coupling": "Its shift is that of self-consistent two-component PBE0, in a triple-zeta basis with spin–orbit core potentials on heavy atoms. A light degenerate radical has its first-order lowering instead, and a free F, Cl or Br atom has its hydride's shift plus that lowering (an atom's from the DFT code's built-in PBE atom)."}, "check_against_measurements": "On 25 measured binding enthalpies of neutral ligands (mostly CO on transition metals, and amines and ethers on group 13), ωB97M-V is off by a mean of 13 kJ/mol (12%), and misses the marks that were set beforehand. Its changes between like molecules are 52% off, and 23 of the 27 clear ones have the right sign. The other methods' mean errors are PBE0-D3(BJ) 14% (a miss), r²SCAN-D4 17% (a miss), ωB97M(2) 27% (a miss), CCSD(T) 9.9% on 18. CCSD(T)'s leaves out 2 cases with a free Cu atom or opposed spins, withheld by a rule made after this check showed that such values can be far off.", "check_of_the_search": "Of 139 random reactions that were searched again, with 2.5 times the effort and other random starts, 0 of 263 species and 2 of 32 saddles came out over 4 kJ/mol lower. The largest fall in a barrier was 41 kJ/mol (13%). The reaction enthalpies moved by a mean of 0.1 kJ/mol (0.04%). That leaves out 1 whose repeat hadn't ended.", "products_less_reactants": {"enthalpy_at_298_K_kJ_per_mol": {"ωB97M-V": 79.9, "PBE0-D3(BJ)": 80.6, "r²SCAN-D4": 81.6, "ωB97M(2)": 86.3, "CCSD(T)": 74.8}, "agreement": "The 5 values agree on its sign. They span 12 kJ/mol, or 14% of ωB97M-V's.", "its_parts_kJ_per_mol": {"ωB97M-V electronic energy": 93.1, "spin–orbit shift": -1.6, "PBE0-D3(BJ) zero-point energy": -16.2, "heating to 298 K": 4.6}, "PBE0-D3(BJ)_entropy_at_298_K_J_per_mol_K": 182, "ωB97M-V_Gibbs_energy_at_1_bar_kJ_per_mol": {"298 K": 26, "500 K": -10, "700 K": -45}, "D3(BJ)_dispersion's_part_of_PBE0's_value_kJ_per_mol": 14.1}, "the_broken_bond_in_PBE0-D3(BJ)": {"ligand": "C2H4", "binds": "by 2 of its 2 possible donor atoms", "distances_Å": {"Au–C": [2.289, 2.294]}, "sum_of_those_bonds'_orders": 0.45, "ligand's_intrinsic_charge_e": -0.03, "ligand's_Bader_charge_e": 0.12, "electronic_energy_to_part_the_unrelaxed_fragments_kJ_per_mol": 129, "their_relaxation_afterwards_kJ_per_mol": {"the rest": -24, "the ligand": -11}}, "ceilings_on_the_rate": {"method": "A rough ceiling, as no path was searched: the equilibrium constant, times the rate at which the two products would rejoin if every collision of hard spheres 5 Å across did so, and at most kT/h. A barrier to rejoining, a change of spin or the need to line up makes the real rate lower, perhaps by powers of ten. It's the forward rate alone, in the high-pressure limit, so a small molecule at a reactor's pressure can be far slower, and a surface far faster. The rates aren't checked against measurements, and an error of 10 kJ/mol changes one 8-fold at 300 °C. The methods share their entropies, whose error can be tenfold too, and isn't in the spread.", "200 °C": {"log10_of_the_rate_per_s": {"ωB97M-V": 10.5, "PBE0-D3(BJ)": 10.4, "r²SCAN-D4": 10.3, "ωB97M(2)": 9.8, "CCSD(T)": 11.0}, "spread_across_methods_in_powers_of_ten": 1.3, "in_ωB97M-V": {"set_by": "the products' parting", "ΔH_kJ_per_mol": 79, "log10_of_the_prefactor_of_exp(−ΔH/RT)_per_s": 19.2}}, "300 °C": {"log10_of_the_rate_per_s": {"ωB97M-V": 11.9, "PBE0-D3(BJ)": 11.9, "r²SCAN-D4": 11.8, "ωB97M(2)": 11.3, "CCSD(T)": 12.4}, "spread_across_methods_in_powers_of_ten": 1.0, "in_ωB97M-V": {"set_by": "the products' parting", "ΔH_kJ_per_mol": 78, "log10_of_the_prefactor_of_exp(−ΔH/RT)_per_s": 19.0}}, "400 °C": {"log10_of_the_rate_per_s": {"ωB97M-V": 12.9, "PBE0-D3(BJ)": 12.9, "r²SCAN-D4": 12.8, "ωB97M(2)": 12.4, "CCSD(T)": 13.1}, "spread_across_methods_in_powers_of_ten": 0.7, "at the cap that kT/h sets": ["CCSD(T)"], "in_ωB97M-V": {"set_by": "the products' parting", "ΔH_kJ_per_mol": 76, "log10_of_the_prefactor_of_exp(−ΔH/RT)_per_s": 18.9}}}, "species": [{"species": "AuMe3(C2H4)", "name": "(ethylene)trimethylgold", "formula": "C5H13Au", "spin": "singlet", "spins_tried": ["singlet", "triplet"], "starts_relaxed": {"by the learned potential": 46, "by DFT, until clearly higher": 3}, "in_PBE0-D3(BJ)": {"bonds_to_the_centre": [{"ligand": "Me", "count": 1, "distances_Å": {"Au–C": 2.049}, "bond_order": 0.69, "relaxed_force_constant_N_per_m": 246, "ligand's_intrinsic_charge_e": -0.21}, {"ligand": "Me", "count": 2, "distances_Å": {"Au–C": 2.127}, "bond_order": 0.47, "relaxed_force_constant_N_per_m": 193, "ligand's_intrinsic_charge_e": -0.39}, {"ligand": "C2H4", "count": 1, "binds": "by 2 of its 2 possible donor atoms", "distances_Å": {"Au–C": [2.289, 2.294]}, "sum_of_those_bonds'_orders": 0.45, "ligand's_intrinsic_charge_e": -0.03}], "angles_degrees": {"C–Au–C": [84, 169], "C–Au–C2H4": [95, 97, 179]}, "centre's_charge_e": {"intrinsic": 1.01, "Bader": 0.41}, "dipole_moment_D": 2.15, "highest_filled_level_eV": -6.59, "orbital_gap_eV": 6.24, "zero_point_energy_kJ_per_mol": 432.7, "entropy_at_298_K_J_per_mol_K": 411, "strongest_harmonic_infrared_bands_[cm⁻¹,km/mol]": [[991, 42], [3046, 94], [3062, 32], [3130, 38], [3150, 59]], "atoms_Å": "Au 0.000 0.000 0.000; C -0.594 -1.926 -0.369; H -1.645 -2.015 -0.095; H -0.457 -2.186 -1.416; H -0.005 -2.589 0.263; C -0.584 -0.428 2.000; H -1.411 0.217 2.303; H -0.912 -1.463 2.075; H 0.240 -0.277 2.700; C 0.446 0.033 -2.077; H 1.190 -0.743 -2.266; H -0.466 -0.234 -2.613; H 0.819 0.974 -2.478; C 0.779 2.141 -0.227; C 0.481 1.959 1.091; H 1.788 2.021 -0.595; H 0.074 2.609 -0.902; H -0.466 2.279 1.503; H 1.247 1.689 1.805"}}, {"species": "AuMe3", "name": "trimethylgold", "formula": "C3H9Au", "spin": "singlet", "spins_tried": ["singlet", "triplet"], "starts_relaxed": {"by the learned potential": 22, "by DFT, until clearly higher": 2}, "in_PBE0-D3(BJ)": {"bonds_to_the_centre": [{"ligand": "Me", "count": 2, "distances_Å": {"Au–C": 2.084}, "bond_order": 0.49, "relaxed_force_constant_N_per_m": 219, "ligand's_intrinsic_charge_e": -0.46}, {"ligand": "Me", "count": 1, "distances_Å": {"Au–C": 2.013}, "bond_order": 0.89, "relaxed_force_constant_N_per_m": 255, "ligand's_intrinsic_charge_e": 0.02}], "angles_degrees": {"C–Au–C": [90, 94, 176]}, "centre's_charge_e": {"intrinsic": 0.9, "Bader": 0.42}, "dipole_moment_D": 0.74, "highest_filled_level_eV": -6.49, "orbital_gap_eV": 3.96, "zero_point_energy_kJ_per_mol": 282.2, "entropy_at_298_K_J_per_mol_K": 374, "strongest_harmonic_infrared_bands_[cm⁻¹,km/mol]": [[505, 136], [3008, 46], [3087, 36], [3092, 36], [3118, 40]], "atoms_Å": "Au 0.000 0.000 0.000; C -0.907 1.196 1.446; H -0.396 1.160 2.411; H -0.978 2.241 1.136; H -1.928 0.822 1.597; C 1.737 0.982 0.265; H 1.510 2.037 0.142; H 2.047 0.755 1.282; H 2.440 0.614 -0.476; C 0.785 -1.257 -1.460; H 1.640 -1.835 -1.098; H 1.098 -0.709 -2.353; H 0.007 -1.970 -1.762"}}, {"species": "C2H4", "name": "ethylene", "formula": "C2H4", "smiles": "C=C", "spin": "singlet"}], "run_times": ["search over shapes, conformers and spins, with the learned potential OrbMol-v2, 3 runs (6 to 19 atoms): 14 to 211 s each on 4 vCPUs (AMD EPYC).", "PBE0-D3(BJ) relaxations and vibrations, in the DFT code, 2 runs (13 to 19 atoms): 143 to 316 s each on 8 vCPUs (AMD EPYC).", "single points in four functionals, with PBE0's charges and bond orders, in the DFT code, 2 runs (13 to 19 atoms): 111 to 158 s each on 8 vCPUs (AMD EPYC).", "PBE0-D3(BJ) relaxations and vibrations, in the DFT code (6 atoms): 10 s on 4 vCPUs (AMD EPYC).", "single points in four functionals, with PBE0's charges and bond orders, in the DFT code (6 atoms): 17 s on 4 vCPUs (AMD EPYC).", "PBE0 single points without and with spin–orbit coupling, in the DFT code (19 atoms): 11 s on 8 vCPUs (AMD EPYC).", "CCSD(T) in a triple-zeta basis, and MP2 in a quadruple-zeta one, in the DFT code, 2 runs (13 to 19 atoms): 94 to 519 s each on 16 vCPUs (AMD EPYC).", "PBE0 single points without and with spin–orbit coupling, in the DFT code, 2 runs (6 to 13 atoms): 3 to 10 s each on 4 vCPUs (AMD EPYC).", "CCSD(T) in a triple-zeta basis, and MP2 in a quadruple-zeta one, in the DFT code (6 atoms): 5 s on 4 vCPUs (AMD EPYC).", "PBE0-D3(BJ) single points of the two unrelaxed fragments, in the DFT code (13 atoms): 11 s on 4 vCPUs (AMD EPYC)."]}